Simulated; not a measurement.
{"series": "Ir(acac)(CO)* (acac is acetylacetonate, C5H7O2), on the clean faces of conductors", "what_changes": "the face", "about": "These values are gathered from the members' own records, and the series may have further members that aren't given here. A pair of members is compared in the methods that have both. The methods disagree on it if two put it in opposite orders, each by more than any stated margin, and it's otherwise too close to tell if one is within that margin. Signs are counted likewise. A percentage is null where the mean size is within the margin. Agreement between methods doesn't show that they're right.", "quantities": [{"quantity": "the energy of Ir(solid) + 6 CH4(g) + 3 H2O(g) → Ir(acac)(CO)* + 11.5 H2(g), in eV", "methods_and_checks": ["Plane-wave PAW DFT. rev-vdW-DF2 made the structures and vibrations, from starts that learned potentials proposed, and r²SCAN+rVV10, optB88-vdW and RPBE are single points on those structures. optB88-vdW is close kin to rev-vdW-DF2, so their agreement shows little, and RPBE has no dispersion, so it binds large fragments too weakly. A star marks what is adsorbed. Each fragment is alone in its cell on a clean face, where a film that grows is crowded and rough. Energies are electronic, with no zero-point energy unless they say so. Against 9 binding energies of H, O and small molecules on Ru, Rh and Ir, derived from measurements, the mean absolute error was 0.33 eV (29% of the mean size) in rev-vdW-DF2, 0.49 (43%) in r²SCAN+rVV10, 0.33 (29%) in optB88-vdW and 0.29 (25%) in RPBE. In rev-vdW-DF2, all of them were too strong. RPBE's error is mostly that of NH₃ and two alkanes, which it binds too weakly or not at all. In rev-vdW-DF2, 7 differences between them of over 0.2 eV (0.61 on average) were 25% off, and 100% had the right sign. So rev-vdW-DF2 missed our pass mark (0.2 eV and 25%, with differences under 50% off and 85% right in sign). Trends between faces are barely tested. No measured case had a halogen, a precursor or a large ligand, or was on Mo or a compound. In all 26 whole reactions that were checked against tabulated enthalpies (of metal halides, carbonyls and RuO₄), all four methods put the way from the gaseous precursor to the film too far uphill, by a mean 1.6 to 1.9 eV a molecule (47% to 57% of the mean size). Their spread doesn't show this error, and how it's shared among the steps is unknown."], "members": [{"member": "Ir(100)", "rev-vdW-DF2": 5.03, "r²SCAN+rVV10": 5.46, "optB88-vdW": 4.83, "RPBE": 7.77}, {"member": "Ir(111)", "rev-vdW-DF2": 6.11, "r²SCAN+rVV10": 6.72, "optB88-vdW": 5.74, "RPBE": 8.16}, {"member": "Ir(211)", "rev-vdW-DF2": 4.51, "r²SCAN+rVV10": 4.92, "optB88-vdW": 4.27, "RPBE": 7.07}, {"member": "IrAl(110)", "rev-vdW-DF2": 5.92, "r²SCAN+rVV10": 6.49, "optB88-vdW": 5.66, "RPBE": 8.57}, {"member": "IrSi(011)", "rev-vdW-DF2": 4.74, "r²SCAN+rVV10": 5.12, "optB88-vdW": 4.61, "RPBE": 7.32}], "agreement": {"margin": 0.05, "all methods but RPBE": {"on_each_member's_sign": {"agree": 5, "disagree": 0}, "on_each_pair's_order": {"agree": 10, "disagree": 0}}, "all methods": {"on_each_member's_sign": {"agree": 5, "disagree": 0}, "on_each_pair's_order": {"agree": 9, "disagree": 1}}, "r²SCAN+rVV10 against rev-vdW-DF2": {"on_each_member's_sign": {"agree": 5, "disagree": 0}, "on_each_pair's_order": {"agree": 10, "disagree": 0}, "mean_difference": 0.48, "mean_absolute_difference_as_percent_of_the_mean_size": 9.1, "mean_absolute_difference_in_changes_between_members_as_percent_of_their_mean_size": 14.2}, "optB88-vdW against rev-vdW-DF2": {"on_each_member's_sign": {"agree": 5, "disagree": 0}, "on_each_pair's_order": {"agree": 10, "disagree": 0}, "mean_difference": -0.24, "mean_absolute_difference_as_percent_of_the_mean_size": 4.6, "mean_absolute_difference_in_changes_between_members_as_percent_of_their_mean_size": 12.3}, "RPBE against rev-vdW-DF2": {"on_each_member's_sign": {"agree": 5, "disagree": 0}, "on_each_pair's_order": {"agree": 9, "disagree": 1}, "mean_difference": 2.52, "mean_absolute_difference_as_percent_of_the_mean_size": 47.8, "mean_absolute_difference_in_changes_between_members_as_percent_of_their_mean_size": 33.6}}}]}